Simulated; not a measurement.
{"material": "amorphous SiO₂/largely crystalline HfO₂ with an oxide layer of 75% Sc and 25% Bi", "family": "dipole layers between amorphous silica and largely crystalline hafnia", "design": {"dopant": "Bi", "codopant": "Sc", "share": 75}, "added_cations_1e14_per_cm2": {"Bi": 1.81, "Sc": 5.44}, "method": "Learned potentials made this structure. NEP89 quenched the two films, and PET-MAD relaxed them, and then, with every mass set to 25 u, melted the middle of the stack at 5000 K, held it at 3200 K for 4.5 ps, cooled it to 1400 K in 9 ps and then to 100 K, and relaxed it. r²SCAN at 500 eV (PAW, Γ point, dipole correction) then relaxed it for up to 12 steps, towards 0.12 eV/Å. Atoms tagged 0 stayed where the potentials put them, and those tagged 2 moved as one body. The undoped stacks' and crystalline oxides' values were calculated beforehand in the DFT code, with the same PAW files. A threshold shift is the vacuum step of a blank, which is the same stack with a layer of HfO₂, less this stack's.", "check_against_measurements": "This method missed its check: for six elements, differences between mean shifts were 0.32 V off, where 0.25 was allowed and predicting no change gives 0.44. That supports a large change's direction, and not its size. The other quantities are unchecked. No measured shift was compared for Bi. Measured with Sc alone, in other stacks: −0.05 V for a whole film of its oxide, with fixed charge taken out (Adachi et al., ECS Transactions 11(4), 157, 2007).", "limits": "There is no silicon channel, gate metal or fixed charge, and the layer was put at the interface by hand. The potentials have no explicit long-range electrostatics. PET-MAD's energies favour large dipoles more than r²SCAN's do, so it probably exaggerates differences between layers. The slab's free faces can set its gap. The melt's height is fixed by an assumed volume for each oxide, which the added thickness mostly repeats.", "note": "This is one small glass. Its step scatters from glass to glass by 0.6 to 1.2 V, depending on the layer, so only the mean of many is a prediction. A state's shares are as the DFT code divides it among the atoms, and another division would give other shares.", "zero_of_the_shifts": "The blank only adds HfO₂ to HfO₂, which should shift nothing, yet its vacuum step lies 0.26 ± 0.05 V from that of the stack with no layer, for an unknown cause. So the zero of these shifts is unsure by about that much, and those from the blank were mostly more negative than the measured ones.", "threshold_shift_of_all_cells_V": {"mean": -0.292, "standard_error": 0.066, "cells": 126, "mean_from_the_stack_with_no_layer": -0.022}, "r2SCAN": {"vacuum_step_hafnia_less_silica_eV": -2.125, "slab_gap_eV": 3.189, "highest_filled_state_shares": {"O": 0.95, "Si": 0.03, "Hf": 0.0, "Bi": 0.01, "Sc": 0.01}, "lowest_empty_state_shares": {"O": 0.43, "Si": 0.02, "Hf": 0.08, "Bi": 0.45, "Sc": 0.03}, "threshold_shift_V": 0.485, "largest_force_left_eV_per_angstrom": 0.903, "dopants": {"Bi": {"effective_coordination_number": 3.72, "oxygen_bond_angstrom": 2.221, "share_of_its_oxygens_on_Si": 0.67, "share_of_its_oxygens_on_Hf": 0.44}, "Sc": {"effective_coordination_number": 5.02, "oxygen_bond_angstrom": 2.089, "share_of_its_oxygens_on_Si": 0.46, "share_of_its_oxygens_on_Hf": 0.54}}, "Si_O_Si_bridges": 40, "oxygens_on_one_Si": 16, "O_O_bonds": 0}, "HSE06_on_that_structure": {"vacuum_step_hafnia_less_silica_eV": -2.283, "slab_gap_eV": 4.189}, "structure_from_the_learned_potentials": {"cell_angstrom": [10.5, 10.5, 29.0], "elements": "O O Si O Si O Si O O O O Si O Si O O Si O O O O O O Si O O O O Si O O O Si Si Si O O Si O O Si O Si O O Si Si O O Si O Si Si O Si Si O O O O O O O O O O O Si O O Si Si O O Hf Hf O O O Hf Hf O O O O Hf Hf O Hf O Hf Hf O O O O O O O Hf Hf O O O O O O O O O Hf Hf O O O Hf Hf O O Hf O Hf O O O O Hf O Hf Hf O Hf Hf O O O O O Hf O Hf O O O O O O O O O O O Bi O O Bi Sc Sc O Sc Sc O Sc Sc", "tags": "00001100111011010101000000110000100001011011001110101111010001100100101011122122111212212221211121221111211112211212122221222111222112221212122111111111111111111111", "positions_angstrom": [[2.664, 7.051, 7.504], [5.564, 3.476, 7.975], [6.219, 0.589, 7.005], [2.446, 10.055, 8.915], [5.675, 6.633, 13.25], [5.908, 9.725, 15.8], [6.163, 3.412, 6.475], [1.375, 8.033, 5.471], [5.0, 1.542, 14.683], [6.657, 6.668, 9.997], [10.244, 8.003, 12.04], [8.824, 4.387, 7.293], [5.309, 7.575, 11.956], [5.001, 2.174, 11.223], [7.292, 1.156, 8.117], [0.232, 5.472, 11.209], [5.41, 6.345, 5.981], [4.122, 7.322, 9.728], [6.736, 7.254, 5.672], [0.418, 9.979, 10.435], [0.376, 8.959, 7.722], [8.032, 5.595, 7.973], [9.531, 3.603, 8.533], [0.558, 3.048, 8.555], [3.46, 4.846, 8.554], [6.916, 9.828, 6.271], [6.172, 2.447, 12.324], [3.736, 1.433, 11.861], [0.179, 8.973, 6.124], [4.008, 6.889, 5.287], [3.392, 2.081, 8.575], [5.607, 4.732, 5.657], [0.303, 5.024, 14.354], [7.649, 8.38, 6.463], [3.836, 6.4, 8.431], [9.908, 4.815, 6.152], [5.872, 1.86, 6.008], [0.218, 9.593, 12.019], [5.21, 6.528, 7.58], [1.226, 7.662, 9.878], [10.47, 3.853, 11.392], [7.77, 8.082, 8.073], [5.557, 7.809, 10.36], [9.216, 6.993, 9.852], [9.162, 8.438, 5.825], [3.307, 0.58, 7.953], [7.9, 6.8, 9.0], [8.088, 0.303, 10.564], [0.331, 3.886, 13.094], [0.934, 4.253, 6.047], [1.694, 5.854, 14.475], [4.21, 3.451, 8.839], [6.836, 0.281, 9.609], [10.372, 3.948, 15.591], [1.113, 9.164, 9.178], [5.494, 10.494, 14.401], [0.987, 2.714, 5.425], [4.548, 3.516, 10.433], [1.383, 4.032, 7.576], [1.86, 5.415, 5.413], [4.829, 0.07, 7.701], [0.918, 3.178, 10.175], [5.641, 1.237, 10.1], [2.594, 0.757, 6.498], [7.766, 3.491, 6.493], [9.112, 3.042, 11.432], [0.278, 0.039, 5.618], [2.464, 6.873, 5.884], [6.85, 7.414, 14.005], [0.528, 1.597, 7.807], [0.009, 7.003, 10.761], [1.073, 1.298, 6.277], [2.325, 3.932, 16.705], [2.913, 7.792, 15.935], [9.084, 5.552, 19.605], [2.617, 8.809, 23.292], [1.147, 8.812, 21.899], [2.703, 7.16, 19.529], [9.118, 8.82, 21.691], [2.619, 1.807, 23.292], [9.328, 8.884, 19.479], [0.088, 0.068, 20.002], [10.319, 7.041, 20.079], [1.472, 0.06, 23.713], [7.13, 4.016, 15.996], [2.618, 5.305, 23.29], [0.035, 3.558, 22.176], [2.411, 0.507, 16.366], [7.872, 5.31, 23.276], [3.916, 7.058, 23.662], [5.281, 7.059, 22.186], [3.951, 1.804, 19.508], [3.915, 0.058, 23.667], [7.358, 2.518, 18.83], [4.262, 6.612, 14.089], [5.25, 6.974, 20.068], [9.118, 1.809, 21.694], [1.64, 9.469, 12.887], [1.15, 5.308, 21.893], [5.279, 0.059, 22.189], [0.86, 3.58, 18.184], [4.599, 2.142, 17.597], [4.827, 0.096, 20.072], [10.2, 1.816, 17.811], [3.864, 8.813, 21.706], [4.734, 5.53, 17.75], [10.013, 5.196, 17.802], [2.068, 1.879, 18.87], [4.023, 9.727, 14.138], [6.393, 8.81, 21.893], [5.282, 3.558, 22.186], [6.261, 3.394, 14.173], [10.005, 3.599, 19.925], [6.396, 1.807, 21.9], [4.482, 3.967, 15.188], [0.037, 7.06, 22.175], [3.961, 8.671, 19.639], [9.168, 7.062, 23.644], [6.725, 0.057, 23.711], [7.87, 8.811, 23.278], [9.121, 5.311, 21.691], [6.34, 6.945, 18.241], [1.471, 3.559, 23.713], [9.167, 0.062, 23.655], [3.868, 1.806, 21.706], [5.074, 8.477, 17.933], [1.085, 0.185, 18.044], [6.795, 10.358, 13.48], [7.873, 1.808, 23.282], [0.033, 0.062, 22.179], [3.916, 3.555, 23.662], [3.34, 2.372, 15.917], [8.899, 1.622, 19.506], [6.396, 5.31, 21.892], [6.726, 3.563, 23.707], [1.474, 7.057, 23.708], [2.072, 4.409, 19.429], [9.166, 3.561, 23.647], [8.592, 5.328, 16.313], [3.867, 5.305, 21.706], [3.66, 5.471, 19.599], [1.149, 1.81, 21.897], [6.727, 7.061, 23.706], [8.036, 10.36, 19.372], [10.27, 9.229, 17.747], [4.896, 3.58, 19.92], [2.796, 9.718, 18.448], [9.503, 5.986, 14.599], [2.053, 2.108, 14.324], [6.082, 9.263, 9.847], [7.586, 7.101, 16.574], [9.84, 0.231, 12.789], [10.179, 1.995, 14.69], [7.915, 7.371, 19.398], [6.167, 5.094, 13.167], [7.781, 8.806, 15.077], [2.77, 0.638, 13.247], [6.101, 3.612, 17.913], [8.159, 2.434, 14.065], [2.704, 7.863, 14.019], [3.419, 5.557, 15.83], [7.441, 5.147, 18.356], [8.129, 1.43, 12.155], [3.81, 9.402, 16.602]]}, "structure_after_r2SCAN": {"cell_angstrom": [10.5, 10.5, 29.0], "elements": "O O Si O Si O Si O O O O Si O Si O O Si O O O O O O Si O O O O Si O O O Si Si Si O O Si O O Si O Si O O Si Si O O Si O Si Si O Si Si O O O O O O O O O O O Si O O Si Si O O Hf Hf O O O Hf Hf O O O O Hf Hf O Hf O Hf Hf O O O O O O O Hf Hf O O O O O O O O O Hf Hf O O O Hf Hf O O Hf O Hf O O O O Hf O Hf Hf O Hf Hf O O O O O Hf O Hf O O O O O O O O O O O Bi O O Bi Sc Sc O Sc Sc O Sc Sc", "tags": "00001100111011010101000000110000100001011011001110101111010001100100101011122122111212212221211121221111211112211212122221222111222112221212122111111111111111111111", "positions_angstrom": [[2.664, 7.051, 7.504], [5.564, 3.476, 7.975], [6.219, 0.589, 7.005], [2.446, 10.055, 8.915], [6.25, 6.797, 13.028], [6.529, 9.786, 15.4], [6.163, 3.412, 6.475], [1.375, 8.033, 5.471], [5.458, 1.642, 14.604], [6.664, 6.694, 9.996], [10.442, 8.122, 12.048], [8.824, 4.387, 7.293], [5.29, 7.612, 11.922], [5.162, 2.256, 11.255], [7.292, 1.156, 8.117], [0.393, 5.569, 11.163], [5.41, 6.345, 5.981], [4.132, 7.36, 9.702], [6.736, 7.254, 5.672], [0.484, 10.043, 10.404], [0.376, 8.959, 7.722], [8.032, 5.595, 7.973], [9.531, 3.603, 8.533], [0.558, 3.048, 8.555], [3.46, 4.846, 8.554], [6.916, 9.828, 6.271], [6.46, 2.616, 12.186], [3.995, 1.559, 12.096], [0.179, 8.973, 6.124], [4.008, 6.889, 5.287], [3.392, 2.081, 8.575], [5.607, 4.732, 5.657], [0.944, 5.205, 14.046], [7.649, 8.38, 6.463], [3.836, 6.4, 8.431], [9.908, 4.815, 6.152], [5.872, 1.86, 6.008], [0.534, 9.672, 11.998], [5.21, 6.528, 7.58], [1.246, 7.699, 9.828], [10.683, 3.956, 11.321], [7.77, 8.082, 8.073], [5.575, 7.859, 10.3], [9.208, 7.032, 9.934], [9.162, 8.438, 5.825], [3.307, 0.58, 7.953], [7.931, 6.807, 9.013], [8.209, 0.379, 10.465], [0.759, 3.929, 12.927], [0.934, 4.253, 6.047], [2.374, 5.958, 13.975], [4.21, 3.451, 8.839], [6.891, 0.326, 9.607], [10.978, 4.227, 15.374], [1.117, 9.192, 9.153], [5.972, 10.653, 14.127], [0.987, 2.714, 5.425], [4.589, 3.53, 10.423], [1.383, 4.032, 7.576], [1.86, 5.415, 5.413], [4.829, 0.07, 7.701], [1.048, 3.219, 10.111], [5.68, 1.241, 10.129], [2.594, 0.757, 6.498], [7.766, 3.491, 6.493], [9.306, 3.2, 11.423], [0.278, 0.039, 5.618], [2.464, 6.873, 5.884], [7.539, 7.687, 13.204], [0.528, 1.597, 7.807], [0.059, 7.091, 10.771], [1.073, 1.298, 6.277], [2.999, 4.435, 16.514], [3.35, 7.889, 15.548], [9.857, 5.998, 19.235], [3.473, 9.236, 22.915], [2.003, 9.24, 21.521], [3.454, 7.388, 19.23], [9.974, 9.248, 21.314], [3.475, 2.235, 22.914], [10.044, 9.305, 19.118], [0.948, 0.454, 19.564], [11.08, 7.494, 19.704], [2.327, 0.488, 23.336], [7.796, 4.37, 15.692], [3.474, 5.733, 22.912], [0.891, 3.986, 21.799], [3.05, 0.479, 15.774], [8.728, 5.738, 22.899], [4.772, 7.485, 23.285], [6.137, 7.487, 21.809], [4.591, 2.379, 19.152], [4.771, 0.486, 23.29], [8.296, 2.992, 18.462], [5.142, 6.904, 14.2], [6.02, 7.362, 19.697], [9.974, 2.237, 21.317], [2.018, 9.559, 12.751], [2.006, 5.735, 21.516], [6.135, 0.487, 21.812], [1.63, 3.905, 17.908], [5.455, 2.572, 17.35], [5.332, 0.54, 19.627], [10.96, 2.222, 17.48], [4.72, 9.241, 21.329], [5.496, 5.867, 17.43], [10.801, 5.568, 17.51], [2.989, 2.148, 17.793], [4.554, 9.792, 13.868], [7.249, 9.238, 21.516], [6.138, 3.986, 21.809], [6.738, 3.578, 13.973], [10.915, 4.028, 19.625], [7.252, 2.235, 21.522], [5.032, 4.125, 14.979], [0.893, 7.487, 21.798], [4.628, 9.036, 19.255], [10.024, 7.49, 23.267], [7.581, 0.485, 23.334], [8.726, 9.238, 22.901], [9.977, 5.739, 21.314], [7.067, 7.325, 17.82], [2.327, 3.987, 23.336], [10.023, 0.49, 23.277], [4.723, 2.234, 21.328], [5.705, 8.776, 17.574], [1.774, 0.407, 17.507], [7.195, 10.577, 13.107], [8.729, 2.236, 22.905], [0.889, 0.49, 21.802], [4.772, 3.982, 23.285], [3.908, 2.626, 15.864], [9.732, 2.018, 19.187], [7.252, 5.738, 21.515], [7.582, 3.99, 23.33], [2.33, 7.484, 23.33], [3.208, 4.17, 19.274], [10.022, 3.988, 23.27], [9.301, 5.623, 16.006], [4.723, 5.733, 21.328], [4.468, 5.763, 19.27], [2.005, 2.238, 21.52], [7.583, 7.489, 23.328], [8.794, 10.812, 19.229], [10.78, 9.648, 17.29], [5.848, 3.994, 19.609], [3.305, 9.784, 18.009], [10.183, 6.224, 14.278], [2.483, 2.46, 14.418], [6.142, 9.301, 9.84], [8.204, 7.372, 16.084], [10.175, 0.318, 12.784], [10.586, 2.255, 14.572], [8.676, 7.816, 18.932], [6.692, 5.257, 12.935], [8.389, 9.0, 14.477], [3.054, 0.742, 13.523], [6.906, 3.985, 17.608], [8.533, 2.491, 13.972], [3.408, 7.91, 13.583], [4.117, 5.846, 15.632], [8.212, 5.573, 18.025], [8.434, 1.482, 12.044], [4.384, 9.428, 16.153]]}, "run_times": ["melt and quench of 2 cells with the learned potential PET-MAD, 64 runs (164 atoms): 3,296 to 5,388 s each on 4 vCPUs (AMD EPYC).", "r²SCAN relaxation, 126 runs (164 atoms): 92 to 1,962 s each on 16 vCPUs (AMD EPYC, Intel Xeon).", "HSE06 single point, 4 runs (164 atoms): 405 to 858 s each on 16 vCPUs (AMD EPYC, Intel Xeon)."]}